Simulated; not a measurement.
{"formula": "AlCrS3", "space_group": "Cmc2_1", "property": "magnetocrystalline anisotropy and orbital moments", "method": {"name": "r²SCAN with spin–orbit coupling, in the projected form, by second variation, without the spins' canting", "program": "dft", "known_error": "On insulators with first-row d³ or high-spin d⁵ ions in our tests, it missed the measured anisotropy by up to 0.35 meV per magnetic atom. On eight of those in the DFT code, second variation missed by up to 0.13 meV, which was half of that crystal's measured value, and gave the wrong sign for one with a tiny anisotropy. r²SCAN has no unique form for spins that can tilt. On 60 random magnets with small cells, in the DFT code but with older PAW data and coarser k-meshes, the spin–orbit part in its multicollinear form, which we trust less, differed from the projected form's by a median of 21%, and had the other sign for 6."}, "notes": ["These values belong to the calculated collinear order, which may well not be the real one, and another order would have others.", "The anisotropy is for 0 K, and includes the dipolar energy. We haven't tested the orbital moments against measurements.", "An element's sites are numbered as they come in the structure.", "The remaining notes are on the crystal's structure and ground state.", "Without a U, the gap in r²SCAN+rVV10 of a compound with moments on an open d shell can be several times too narrow.", "r²SCAN+rVV10 can choose the wrong magnetic order, or give one to a crystal that really has none."], "caution": "Some of these results are doubtful; see the notes after them.", "structure": {"cell": {"a": 3.596, "b": 18.402, "c": 5.832}, "sites": [["Al", "4a", 0, 0.1182, 0], ["Cr", "4a", 0, 0.3282, 0.0683], ["S", "4a", 0, 0.1111, 0.3778], ["S", "4a", 0, 0.2253, 0.8021], ["S", "4a", 0, 0.4324, 0.3334]], "relaxed_in": "r²SCAN+rVV10", "starting_structure": "a calculated one from the Alexandria database"}, "values": {"anisotropy_constant_MJ_per_m3": 0.025, "anisotropy_energy_meV_per_magnetic_atom": 0.015, "easy_axis": "a", "hard_axis": "c", "direction_is_clear_of_the_known_error": false, "spin_magnetisation_T": 0.36, "orbital_moments_μB": {"spins along a": {"Cr": -0.016}, "spins along b": {"Cr": -0.016}}}, "ground_state": {"method": "r²SCAN+rVV10", "program": "dft", "energy_above_hull_meV_per_atom": 13, "magnetic_order": "ferromagnetic"}, "notes_on_the_results": {"notes": ["Spin–orbit coupling is added to the collinear state by second variation. In r²SCAN the spin moments within atomic spheres are Cr 2.76, S1 −0.03, S2 −0.05, S3 −0.03 μB. Without spin–orbit coupling, and on a rough k-mesh, the gap is about 1.5 eV.", "The easiest direction comes out as a. Spins along b cost 0.0148 meV per magnetic atom more, and along c, the hardest, 0.0233. The barrier between the first two is K = 0.0245 MJ/m³. K is less than semilocal functionals usually miss by in an insulator, so which direction is easier isn't settled.", "In meV per magnetic atom, the energy along b less that along a is made of −0.0119 from spin–orbit coupling in second variation and +0.0267 from the dipolar fields between the atoms (without a sample's shape). Half the change in each element's spin–orbit energy is Al +0.0003, Cr −0.0069, S −0.0053. That splits what two elements cause together equally between them, and would add up to the first part if second order were exact.", "Orbital moments are means over a site's atoms, projected on orthogonalised (Löwdin) atomic orbitals, in second variation, and positive where parallel to the atom's spin.", "The anisotropy field 2|K|/M would be 0.170 T and the hardness 0.48, but no field, magnetic hardness or energy product is given as a value, since K's sign isn't settled.", "The dipolar part is summed over the spin density of the run without spin–orbit coupling. It leaves out each atom's field on itself, taking an atom to be all the points that lie nearest to it. With touching spheres as the atoms, it would be +0.0256 meV per magnetic atom, in place of +0.0267.", "In its projected form, r²SCAN sees the spin density only along the direction that is being tested, so a tilt of the spins away from that direction has no exchange field. Symmetry lets the spins cant when they lie along some of these directions. The projected form leaves out the energy of that canting, which can exceed the whole anisotropy, and reverse its sign. Second variation in the multicollinear form, which includes canting but can also give an ion a false anisotropy, above all one of spin ½, would make the whole energy along b less that along a +0.0070 meV per magnetic atom, in place of +0.0148.", "The finest k-mesh has 640 points, with a smearing of 0.05 eV. The directions are compared by their free energies at that smearing. The PAW data and the cutoff, of 528 eV, are the defaults of the DFT code.", "The remaining notes are on the crystal's structure and ground state.", "The crystal lies 13 meV per atom above another structure of this formula, one built by analogy with a form of GaCrSe₃, in space group Pnma."]}, "run_times": {"this_property": ["r²SCAN single point (10 atoms, 80 k-points, spin-polarised): 25 s on 4 vCPUs (Intel Xeon).", "NumPy and SciPy, dipolar sum over the spin density: 9 s on 4 vCPUs (Intel Xeon).", "r²SCAN single point with force-theorem magnetic anisotropy, continued from the converged state, 3 runs (10 atoms, 80 k-points, spin-polarised): from 60 s to 3.4 min (640-point k-mesh for the non-self-consistent bands) on 4 vCPUs (Intel Xeon), summing to 7.0 min.", "Together these used 30 vCPU-minutes."]}}